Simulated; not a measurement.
{"formula": "ZnSnP2O7", "space_group": "P-1", "property": "relaxed structure and formation energy", "method": {"name": "r²SCAN", "program": "dft", "known_error": "On oxides and halides in our tests, it missed measured formation enthalpies by 0.07 eV per atom and volumes by 1% on average. Its competing phases and elements may have used any of our builds. Put on one zero, their energies agreed within 0.13 meV per atom in nine of ten, but about one magnetic run in fifty ended in another state."}, "notes": ["A learned potential took the relaxation's first steps, and DFT finished it. No distortion of lower symmetry was looked for, except any that an order of spins or orbitals brings, so the crystal may be unstable against one.", "The values with spin–orbit coupling rest on a further run, with no atom moved. All the others leave it out.", "The hull is built from a list of measured and predicted phases of these elements, in the same method. Most of those were relaxed by a learned potential and then loosely by DFT, which in a few left the potential's cell as it was.", "A label such as P1 counts that element's sites, in the structure's order.", "The gap in r²SCAN is typically 20 to 30% too narrow, by our tests."], "values": {"formation_energy_eV_per_atom": -2.072, "energy_above_hull_meV_per_atom": 52, "cohesive_energy_eV_per_atom": 4.93, "band_gap_eV": 3.76, "gap_is_direct": false, "least_direct_gap_eV": 3.85, "density_g_per_cm3": 3.78, "volume_Å3_per_atom": 14.31, "magnetic_order": "none", "formation_energy_with_spin_orbit_eV_per_atom": -2.069, "band_gap_with_spin_orbit_eV": 3.74, "least_direct_gap_with_spin_orbit_eV": 3.84, "dimensions_of_bonding": 3, "is_polar": false, "nearest_neighbours_Å": {"P–O": 1.51, "Zn–O": 1.92, "Sn–O": 2.11}, "neighbours": {"Zn": "4 O (2 at 1.92, 1 at 1.99 and 1 at 2.05 Å) [ZnO₄, with angles of 83 to 131°]", "Sn": "3 O (2 at 2.11 and 1 at 2.19 Å) [SnO₃ trigonal pyramid]", "P1 and P2": "4 O at 1.51 to 1.61 Å", "O1, O4 and O6": "1 P at 1.51 to 1.52 Å and 1 Sn at 2.11 to 2.19 Å (P–O–Sn 130 to 147°)", "O2": "1 P at 1.55 Å and 2 Zn at 1.99 and 2.05 Å", "O3 and O5": "1 P at 1.51 to 1.53 Å and 1 Zn at 1.92 Å (P–O–Zn 124 to 131°)", "O7": "2 P at 1.60 and 1.61 Å (132° apart)"}, "shortest_distances_of_other_pairs_Å": {"Zn–Zn": 3.03, "Sn–Sn": 3.3, "Zn–Sn": 3.66}, "lowest_mixture_of_other_formulas": [{"formula": "Sn2P2O7", "space_group": "P-1", "share_of_atoms": 0.5, "formation_energy_eV_per_atom": -2.061, "structure_is_from": "the Materials Project"}, {"formula": "Zn2P2O7", "space_group": "Pbcm", "share_of_atoms": 0.5, "formation_energy_eV_per_atom": -2.188, "structure_is_from": "the Materials Project"}], "energy_above_that_mixture_meV_per_atom": 52}, "structure": {"cell": {"a": 6.36, "b": 7.093, "c": 7.469, "alpha": 86.88, "beta": 73.12, "gamma": 77.52}, "sites": [["Zn", "2i", 0.0649, 0.2923, 0.4325], ["Sn", "2i", 0.2096, 0.82, 0.9048], ["P", "2i", 0.2242, 0.3762, 0.7829], ["P", "2i", 0.3332, 0.8852, 0.3193], ["O", "2i", 0.0906, 0.2965, 0.9604], ["O", "2i", 0.0845, 0.4422, 0.6424], ["O", "2i", 0.1859, 0.8332, 0.5058], ["O", "2i", 0.3036, 0.7869, 0.1558], ["O", "2i", 0.317, 0.1031, 0.2965], ["O", "2i", 0.3423, 0.5307, 0.8125], ["O", "2i", 0.4123, 0.1993, 0.6741]], "relaxed_in": "r²SCAN", "before_relaxation": {"source": "a calculated one from the Alexandria database", "space_group": "P-1", "cell": {"a": 6.539, "b": 7.19, "c": 7.577, "alpha": 86.04, "beta": 72.65, "gamma": 76.7}, "sites": [["Zn", "2i", 0.0542, 0.2913, 0.4369], ["Sn", "2i", 0.2205, 0.8143, 0.9051], ["P", "2i", 0.2243, 0.3685, 0.781], ["P", "2i", 0.3317, 0.8884, 0.3247], ["O", "2i", 0.0893, 0.2838, 0.9538], ["O", "2i", 0.0914, 0.4387, 0.6381], ["O", "2i", 0.1907, 0.8356, 0.5143], ["O", "2i", 0.2972, 0.7913, 0.1665], ["O", "2i", 0.3126, 0.106, 0.3011], ["O", "2i", 0.3358, 0.5203, 0.8168], ["O", "2i", 0.4149, 0.1933, 0.6736]]}}, "notes_on_the_results": {"notes": ["Through its 4 O, Zn shares an edge with 1 Zn, and corners with 4 P. Through its 3 O, Sn shares corners with 3 P. Through its 4 O, P1 shares corners with 2 Zn, 2 Sn and 1 P (P–O–P 132°). Through its 4 O, P2 shares corners with 2 Zn, 1 Sn and 1 P (P–O–P 132°).", "The formation energy is relative to hcp Zn, grey Sn, black P (measured enthalpies usually start from red P or else from white P, which lies higher) and O₂ molecules.", "Another structure of this formula, one from the Materials Project in space group P2_1/c, lies 20 meV per atom below the crystal. That structure has a formation energy of −2.092 eV per atom and 13.1 Å³ per atom, and is listed with 44 atoms in its primitive cell. On its own mesh of k-points, that structure's gap is 3.8 eV in r²SCAN.", "The Zn₂P₂O₇ in the mixture lies 3 meV per atom below a measured form, which is in space group C2/c (COD 2310787).", "No moments survive from a start with parallel spins.", "The band gap is indirect, from the zone-boundary point k = (0.5, 0, 0.5) to a point near k = (0.25, 0.15, 0.24). The least direct gap lies at a point near k = (0.31, 0.1, 0.4). Here k is in the reciprocal axes of the conventional cell."]}, "run_times": {"relaxation_and_ground_state": ["The learned potential PET-MAD, first guess at the structure, which DFT may not use (22 atoms): 18 s on 4 vCPUs (AMD EPYC).", "r²SCAN single point, 2 runs (22 atoms): 8 s (36 k-points, spin-polarised) and 14 s (140 k-points) on 16 vCPUs (AMD EPYC).", "r²SCAN single point (22 atoms, 3×3×3 k-mesh): 11 s on 4 vCPUs (AMD EPYC).", "r²SCAN relaxation (22 atoms, 36 k-points, 11 steps): 17 s on 16 vCPUs (AMD EPYC).", "r²SCAN single point with band energies, 3 runs (22 atoms, 36 k-points): from 10 s (bands at 66 k-points) to 12 s (bands at 146 k-points) on 16 vCPUs (AMD EPYC), summing to 33 s.", "r²SCAN+SOC single point with band energies (22 atoms, 3×3×3 k-mesh, bands at 15 k-points): 17 s on 16 vCPUs (AMD EPYC).", "Together these used 26 vCPU-minutes."]}}